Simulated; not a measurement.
{"formula": "MgGeN2", "space_group": "Pna2_1", "property": "point defect", "of": {"defect": "Li on Mg's site"}, "method": {"name": "DD-RSH-CAM supercell at one k-point, with the atoms held where r²SCAN left them after a search in PBEsol, and corrected for its size", "program": "VASP 6.6.1, with our DFT code for the band gap and the permittivities, and pydefect 0.10.1 for the correction", "known_error": "Four deep acceptors' levels were 0.4 to 1.2 eV deeper than measured."}, "notes": ["Charges from +1 to −1 were calculated, in a supercell of 64 atoms whose images lie 10.0 Å apart. There, at one mean-value k-point, away from Γ, VASP relaxed eight defect structures with PBEsol, and then, with r²SCAN, the best at each charge that the defect held. A relaxation stops, often at its first step in the second functional, once it is predicted to gain under 4 meV more in the first or 8 meV in the second, and that gain is counted. One that runs out of steps may have up to 50 meV left. The size correction (after Kumagai and Oba) uses a static permittivity of 8.0 to 9.4 by axis.", "Only the nearest neighbours are listed, so longer bonds may be left out.", "The remaining notes are on the crystal's structure and ground state.", "The gap in r²SCAN is typically 20 to 30% too narrow, by our tests."], "structure": {"cell": {"a": 5.497, "b": 6.606, "c": 5.171}, "sites": [["Mg", "4a", 0.0849, 0.1234, 0], ["Ge", "4a", 0.0736, 0.6258, 0.0078], ["N", "4a", 0.0598, 0.6066, 0.3673], ["N", "4a", 0.1006, 0.1439, 0.406]], "relaxed_in": "r²SCAN", "starting_structure": "a calculated one from the Materials Project"}, "values": {"host_band_gap_eV": 4.86, "stable_charges": [0, -1], "further_charges_may_be_stable": true, "transition_levels": [{"charges": "0/-1", "above_valence_band_eV": 1.5, "below_conduction_band_eV": 3.35}]}, "ground_state": {"method": "r²SCAN", "program": "our DFT code", "energy_above_hull_meV_per_atom": 0, "magnetic_order": "none"}, "notes_on_the_results": {"notes": ["VASP then ran DD-RSH-CAM on three of the defect's structures and on the perfect cell, with the atoms held. Those are the states that were stable in r²SCAN or might become so, and the hybrid hasn't tested any other charge. The valence-band top is the perfect cell's highest level, moved by r²SCAN's step from its k-point to the true top, and the gap of 4.9 eV is DD-RSH-CAM's by our DFT code. DD-RSH-CAM's share of exact exchange falls from 100% at short range to 22% at long range, which is the inverse of the crystal's electronic permittivity, and is half way between at 0.4 Å.", "As the Fermi level rises through the gap, the defect's charge goes from 0 to −1. (0/−1) lies 1.50 eV above the valence-band top and 3.35 eV below the conduction-band bottom. No positive state was found to be stable in the gap (but no starting structure put a second hole into the first one's distortion).", "Counting from the valence-band top, the study from r²SCAN's energies, in HSE06's gap of 4.1 eV, has (0/−1) at 1.03 eV. That puts (0/−1) 3.11 eV below HSE06's conduction-band bottom. That study's energy at a charge of 0 isn't plain r²SCAN's, whose self-interaction tends to spread a carrier. The trapped hole's energy is taken from its orbital, as calculated in the same structure without that carrier.", "At a charge of −1, it has 4 N at 2.05 to 2.12 Å, where Mg had 4 N at 2.07 to 2.11 Å. At a charge of 0, with one unpaired electron and 72% of the atoms' spin on one N, it has 3 N at 2.02 Å, where Mg had 4 N at 2.07 to 2.11 Å.", "With self-interaction taken out, the study in r²SCAN traps a hole 1.03 eV from the valence-band top, at a charge of 0. Methods can differ by half an eV or more on such a carrier, even on one structure.", "The remaining notes are on the crystal's structure and ground state.", "An estimate puts this formula's other structure higher. It rests on a stored DFT result in our DFT code's r²SCAN+rVV10, shifted by a fit to the scale of our DFT code's r²SCAN. Only the shift depends on a structure that a learned potential relaxed."]}, "run_times": {"this_property": ["Our DFT code, r²SCAN DFPT permittivity and Born charges with their ground state (16 atoms, 54 k-points, 54-point k-mesh for the density and further k-points of its own for the field's response): 29 s on 16 vCPUs (Intel Xeon).", "Our DFT code, RPA@r²SCAN dielectric matrix at one q-point with its ground state (16 atoms, 2 k-points, 783 empty bands, 150 eV screening cutoff): 13 s on 16 vCPUs (AMD EPYC).", "Our DFT code, DD-RSH-CAM single point (16 atoms, 36 k-points): 28 s on 16 vCPUs (AMD EPYC).", "Our DFT code, DD-RSH-CAM's screened stand-in single point with band energies (16 atoms, 36 k-points, bands at 1 k-point): 35 s on 16 vCPUs (AMD EPYC).", "Our DFT code, r²SCAN single point (16 atoms, 54 k-points): 16 s on 4 vCPUs (AMD EPYC).", "Our DFT code, HSE06 single point with band energies (16 atoms, 36 k-points, bands at 1 k-point): 32 s on 16 vCPUs (Intel Xeon).", "Our DFT code, r²SCAN single point with band energies (16 atoms, 108 k-points, bands at 4 k-points): 24 s on 4 vCPUs (AMD EPYC).", "Our DFT code, r²SCAN DFPT Γ-point phonons, permittivity and Born charges with their ground state (16 atoms, 54 k-points, 54-point k-mesh for the density and further k-points of its own for the field's response): 37 s on 16 vCPUs (AMD EPYC).", "pydefect, finite-size charge corrections, 16 runs: 2 to 3 s each on 4 vCPUs, summing to 37 s.", "Its runs, timed or not, include those on the perfect crystal, and the semilocal search for the defect's structures."]}}